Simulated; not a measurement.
{"formula": "Fe2TiAl", "space_group": "Fm-3m", "property": "a calculation that gave no result", "of": {"calculation": "a slab", "settings": {"faces": 3, "most_electrons": 2100, "hybrid_electrons": 1200, "states": true, "thickness": 12, "hybrid": false}, "face": "(1 1 1)", "cut": "2 of 2"}, "method": {"name": "a slab, for the crystal as relaxed in r²SCAN", "program": "dft"}, "notes": ["The remaining notes are on the crystal's structure and ground state.", "r²SCAN puts the magnetic metals Cr, Fe and Co too low in energy beside many of their compounds, so one that has been made can seem unstable, most of all where that element is among its competing phases.", "r²SCAN can give a metal moments that are too large, or that the real one lacks, and can choose the wrong order."], "caution": "The crystal's structure or ground state is in some doubt; see the notes after the results.", "structure": {"cell": {"a": 5.828}, "sites": [["Fe", "8c", 0.25, 0.25, 0.25], ["Ti", "4a", 0, 0, 0], ["Al", "4b", 0.5, 0.5, 0.5]], "relaxed_in": "r²SCAN", "starting_structure": "a calculated one from the Materials Project"}, "ground_state": {"method": "r²SCAN", "program": "dft", "energy_above_hull_meV_per_atom": 40, "magnetic_order": "ferrimagnetic"}, "notes_on_the_results": {"notes": ["The slab of (1 1 1) gave no values. A run needed more time or memory than it was given.", "The remaining notes are on the crystal's structure and ground state.", "In its magnetic order, a distortion strains the crystal by up to 0.9% and shifts atoms by up to 0.07 Å, which is averaged out in the structure that is given."]}, "run_times": {"this_calculation": ["The learned potential PET-OMat, first guess at the structure, which DFT may not use (16 atoms): 13 s on 4 vCPUs (AMD EPYC).", "The learned potential PET-OMat, screening and relaxations of candidate slabs, 3 runs (at most 96 atoms): from 23 s (1 face) to 86 s (6 faces) on 16 vCPUs (Intel Xeon), summing to 2.4 min.", "r²SCAN relaxation in a fixed cell, 2 runs (32 atoms, spin-polarised, cell with vacuum): 2.8 min (63 k-points, 9 steps) and 3.6 min (45 k-points, 6 steps) on 16 vCPUs (AMD EPYC).", "r²SCAN single point, 4 runs (spin-polarised): from 69 s (16 atoms, 1,176 k-points) to 3.5 min (32 atoms, 98 k-points, cell with vacuum) on 16 vCPUs (AMD EPYC), summing to 9.4 min.", "r²SCAN relaxation in a fixed cell, with its SCF unconverged, 4 runs (64 atoms, 30 k-points, spin-polarised, cell with vacuum): 42 min to 3.2 h each on 16 vCPUs (AMD EPYC), summing to 7.5 h.", "r²SCAN relaxation in a fixed cell, out of memory, 2 runs (64 atoms, 30 k-points, spin-polarised, cell with vacuum): 4 to 5 s each on 32 vCPUs (AMD EPYC).", "Together these used 125 vCPU-hours."]}}